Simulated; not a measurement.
{"material": "amorphous Al₀.₈Mg₀.₂O₁.₄ on 4H-SiC", "family": "amorphous insulators on GaN and silicon carbide", "design": {"channel": "4H-SiC", "host": "Al", "guest": "Mg", "share": 0.2, "nitrogen": 0}, "what": "one periodic stack of amorphous Al₀.₈Mg₀.₂O₁.₄ and 4H-SiC(0001), with two interfaces", "formula": "Al40Mg10C120H24O82Si120", "method": "Quenched from the melt with the learned potential PET-MAD, and partly relaxed in r²SCAN with the channel's inner planes held. The barriers use this stack's line-up, HSE06 edges for the channel, and dielectric-dependent PBE0 edges for the vibrating glass. The channel is two mirrored halves, whose backs are capped with hydrogen and face each other across a gap.", "check_against_measurements": {"summary": "Barriers for holes were compared with 18 photoemission values from three groups, mostly of simple oxides on GaN. A change of insulator within one group's values was 0.63 eV off, against 1.03 eV for predicting no change, but among the metal oxides alone it was hardly better than predicting no change. Barriers for electrons failed the same check (1.6 eV off, no better than no change), and oxynitrides, the interface's own dipole and the other properties are unchecked.", "properties": {"barrier for holes": {"bar": "missed, with an error in a change of 0.63 eV, where 0.5 was allowed and predicting no change gives 1.03", "least_change_taken_as_resolved": "0.65 eV"}}, "failed": {"barrier for electrons": "an error in a change of 1.63 eV, against a bar of 0.50 and 1.60 for predicting no change"}}, "known_limit": "Against 12 measured cases on GaN and SiC, ten of this method's conduction edges were within about 0.8 eV, as often high as low. MgO's was about 3 eV too low, and that of an oxide of Al and Ti 1.5 eV too high. So a change in the barrier for electrons between insulators was no better than predicting none.", "caveats": ["By our own rule, a cell is partly crystallised if its cations' strongest Bragg peak is over half a perfect crystal's. Glassy ones have 0.15 to 0.4 of it, and some lie between.", "The hybrid's gaps of these glasses can miss those of real films by about 2 eV either way. Silica's is 9.9 eV against a measured 8.9 (Afanas'ev and Stesmans, 2000), and MgO's barriers on GaN are 2.3 eV for holes and 0.1 for electrons, against a measured 1.2 and 2.8 (Supardan and colleagues, 2019)."], "against_photoemission": "This very pair wasn't compared. In the check's Al₂O₃ on 4H-SiC, the insulator's conduction edge over the channel's valence edge is 0.82 eV below one group's measured value, and the barrier for holes is 0.71 eV above one group's measured value. This design may miss by another amount.", "quench_ps": 13.8, "partly_crystallised": false, "strongest_bragg_peak_of_the_cations": 0.344, "barriers_ev": {"electrons": 0.527, "holes": 3.318}, "r2scan_gap_at_one_k_point_ev": 3.054, "largest_force_left_ev_angstrom": 0.098, "structure_from_learned_potential": {"lattice_angstrom": [[9.228, 5.328, 0.0], [-9.228, 5.328, 0.0], [0.0, 0.0, 44.951]], "sites_fractional": [["Si", 0.9928, 0.5011, 0.6134], ["Si", 0.1664, 0.8403, 0.6104], ["Si", 0.996, 0.0027, 0.6081], ["Si", 0.1657, 0.3326, 0.6097], ["Si", 0.3348, 0.6633, 0.6107], ["Si", 0.3314, 0.1673, 0.6068], ["Si", 0.4973, 0.5009, 0.6066], ["Si", 0.6639, 0.8324, 0.6086], ["Si", 0.4995, 0.9966, 0.6106], ["Si", 0.6626, 0.3343, 0.6105], ["Si", 0.827, 0.6714, 0.6114], ["Si", 0.8254, 0.162, 0.61], ["C", 0.1648, 0.6679, 0.5989], ["C", 0.334, 0.0, 0.5958], ["C", 0.1649, 0.1672, 0.5944], ["C", 0.3294, 0.4985, 0.5948], ["C", 0.4971, 0.8314, 0.5954], ["C", 0.4988, 0.3338, 0.5945], ["C", 0.6644, 0.6679, 0.5949], ["C", 0.8287, 0.9999, 0.5947], ["C", 0.6624, 0.167, 0.5963], ["C", 0.8296, 0.503, 0.5974], ["C", 0.9976, 0.8341, 0.5964], ["C", 0.9956, 0.3337, 0.5979], ["Si", 0.166, 0.6666, 0.5549], ["Si", 0.3336, 0.9994, 0.5535], ["Si", 0.1663, 0.1669, 0.553], ["Si", 0.3323, 0.4999, 0.5532], ["Si", 0.4994, 0.833, 0.5536], ["Si", 0.5003, 0.3334, 0.5529], ["Si", 0.6669, 0.6672, 0.5532], ["Si", 0.8324, 0.0002, 0.5532], ["Si", 0.6659, 0.1667, 0.554], ["Si", 0.8329, 0.5007, 0.5546], ["Si", 0.9995, 0.8329, 0.5539], ["Si", 0.9989, 0.3336, 0.5546], ["C", 0.1667, 0.5, 0.5397], ["C", 0.3333, 0.8333, 0.5397], ["C", 0.1667, 1.0, 0.5397], ["C", 0.3333, 0.3333, 0.5397], ["C", 0.5, 0.6667, 0.5397], ["C", 0.5, 0.1667, 0.5397], ["C", 0.6667, 0.5, 0.5397], ["C", 0.8333, 0.8333, 0.5397], ["C", 0.6667, 1.0, 0.5397], ["C", 0.8333, 0.3333, 0.5397], ["C", 0.0, 0.6667, 0.5397], ["C", 0.0, 0.1667, 0.5397], ["Si", 0.1667, 0.5, 0.4976], ["Si", 0.3333, 0.8333, 0.4976], ["Si", 0.1667, 1.0, 0.4976], ["Si", 0.3333, 0.3333, 0.4976], ["Si", 0.5, 0.6667, 0.4976], ["Si", 0.5, 0.1667, 0.4976], ["Si", 0.6667, 0.5, 0.4976], ["Si", 0.8333, 0.8333, 0.4976], ["Si", 0.6667, 1.0, 0.4976], ["Si", 0.8333, 0.3333, 0.4976], ["Si", 0.0, 0.6667, 0.4976], ["Si", 0.0, 0.1667, 0.4976], ["C", 0.1667, 0.6667, 0.4836], ["C", 0.3333, 0.0, 0.4836], ["C", 0.1667, 0.1667, 0.4836], ["C", 0.3333, 0.5, 0.4836], ["C", 0.5, 0.8333, 0.4836], ["C", 0.5, 0.3333, 0.4836], ["C", 0.6667, 0.6667, 0.4836], ["C", 0.8333, 0.0, 0.4836], ["C", 0.6667, 0.1667, 0.4836], ["C", 0.8333, 0.5, 0.4836], ["C", 0.0, 0.8333, 0.4836], ["C", 0.0, 0.3333, 0.4836], ["Si", 0.1667, 0.6667, 0.4416], ["Si", 0.3333, 0.0, 0.4416], ["Si", 0.1667, 0.1667, 0.4416], ["Si", 0.3333, 0.5, 0.4416], ["Si", 0.5, 0.8333, 0.4416], ["Si", 0.5, 0.3333, 0.4416], ["Si", 0.6667, 0.6667, 0.4416], ["Si", 0.8333, 0.0, 0.4416], ["Si", 0.6667, 0.1667, 0.4416], ["Si", 0.8333, 0.5, 0.4416], ["Si", 0.0, 0.8333, 0.4416], ["Si", 0.0, 0.3333, 0.4416], ["C", 1.0, 0.5, 0.4277], ["C", 0.1667, 0.8333, 0.4277], ["C", 0.0, 0.0, 0.4277], ["C", 0.1667, 0.3333, 0.4277], ["C", 0.3333, 0.6667, 0.4277], ["C", 0.3333, 0.1667, 0.4277], ["C", 0.5, 0.5, 0.4277], ["C", 0.6667, 0.8333, 0.4277], ["C", 0.5, 1.0, 0.4277], ["C", 0.6667, 0.3333, 0.4277], ["C", 0.8333, 0.6667, 0.4277], ["C", 0.8333, 0.1667, 0.4277], ["Si", 1.0, 0.5, 0.3856], ["Si", 0.1667, 0.8333, 0.3856], ["Si", 0.0, 0.0, 0.3856], ["Si", 0.1667, 0.3333, 0.3856], ["Si", 0.3333, 0.6667, 0.3856], ["Si", 0.3333, 0.1667, 0.3856], ["Si", 0.5, 0.5, 0.3856], ["Si", 0.6667, 0.8333, 0.3856], ["Si", 0.5, 1.0, 0.3856], ["Si", 0.6667, 0.3333, 0.3856], ["Si", 0.8333, 0.6667, 0.3856], ["Si", 0.8333, 0.1667, 0.3856], ["C", 0.1667, 0.6667, 0.3716], ["C", 0.3333, 0.0, 0.3716], ["C", 0.1667, 0.1667, 0.3716], ["C", 0.3333, 0.5, 0.3716], ["C", 0.5, 0.8333, 0.3716], ["C", 0.5, 0.3333, 0.3716], ["C", 0.6667, 0.6667, 0.3716], ["C", 0.8333, 0.0, 0.3716], ["C", 0.6667, 0.1667, 0.3716], ["C", 0.8333, 0.5, 0.3716], ["C", 0.0, 0.8333, 0.3716], ["C", 0.0, 0.3333, 0.3716], ["H", 0.1667, 0.6667, 0.3478], ["H", 0.3333, 0.0, 0.3478], ["H", 0.1667, 0.1667, 0.3478], ["H", 0.3333, 0.5, 0.3478], ["H", 0.5, 0.8333, 0.3478], ["H", 0.5, 0.3333, 0.3478], ["H", 0.6667, 0.6667, 0.3478], ["H", 0.8333, 0.0, 0.3478], ["H", 0.6667, 0.1667, 0.3478], ["H", 0.8333, 0.5, 0.3478], ["H", 0.0, 0.8333, 0.3478], ["H", 0.0, 0.3333, 0.3478], ["Si", 0.0001, 0.5037, 0.0006], ["Si", 0.1657, 0.834, 0.0005], ["Si", 0.0016, 0.0062, 0.9993], ["Si", 0.1693, 0.342, 0.9982], ["Si", 0.3327, 0.6709, 0.0011], ["Si", 0.3332, 0.1696, 0.9993], ["Si", 0.5056, 0.5054, 0.9989], ["Si", 0.6687, 0.8382, 0.0003], ["Si", 0.5004, 0.999, 0.0014], ["Si", 0.6601, 0.3256, 0.9977], ["Si", 0.8356, 0.6713, 0.0007], ["Si", 0.8352, 0.1705, 0.0013], ["C", 0.1664, 0.6694, 0.0152], ["C", 0.3328, 0.0023, 0.0138], ["C", 0.168, 0.1732, 0.0125], ["C", 0.3371, 0.5042, 0.0128], ["C", 0.5008, 0.8339, 0.0145], ["C", 0.5, 0.3362, 0.0131], ["C", 0.6687, 0.6699, 0.0139], ["C", 0.8351, 0.0028, 0.0142], ["C", 0.6662, 0.1667, 0.0145], ["C", 0.8292, 0.4989, 0.0122], ["C", 0.0009, 0.8379, 0.0139], ["C", 0.0034, 0.3381, 0.0141], ["Si", 0.1666, 0.6671, 0.0565], ["Si", 0.3331, 0.0006, 0.0559], ["Si", 0.1669, 0.1682, 0.0554], ["Si", 0.3339, 0.5002, 0.0556], ["Si", 0.5002, 0.8334, 0.0564], ["Si", 0.5002, 0.334, 0.0554], ["Si", 0.6668, 0.6668, 0.056], ["Si", 0.8337, 0.0003, 0.056], ["Si", 0.6665, 0.167, 0.0561], ["Si", 0.8319, 0.4992, 0.0554], ["Si", 0.0001, 0.8342, 0.0561], ["Si", 0.0012, 0.3343, 0.056], ["C", 0.1667, 0.5, 0.0699], ["C", 0.3333, 0.8333, 0.0699], ["C", 0.1667, 1.0, 0.0699], ["C", 0.3333, 0.3333, 0.0699], ["C", 0.5, 0.6667, 0.0699], ["C", 0.5, 0.1667, 0.0699], ["C", 0.6667, 0.5, 0.0699], ["C", 0.8333, 0.8333, 0.0699], ["C", 0.6667, 1.0, 0.0699], ["C", 0.8333, 0.3333, 0.0699], ["C", 0.0, 0.6667, 0.0699], ["C", 0.0, 0.1667, 0.0699], ["Si", 0.1667, 0.5, 0.112], ["Si", 0.3333, 0.8333, 0.112], ["Si", 0.1667, 1.0, 0.112], ["Si", 0.3333, 0.3333, 0.112], ["Si", 0.5, 0.6667, 0.112], ["Si", 0.5, 0.1667, 0.112], ["Si", 0.6667, 0.5, 0.112], ["Si", 0.8333, 0.8333, 0.112], ["Si", 0.6667, 1.0, 0.112], ["Si", 0.8333, 0.3333, 0.112], ["Si", 0.0, 0.6667, 0.112], ["Si", 0.0, 0.1667, 0.112], ["C", 0.1667, 0.6667, 0.1261], ["C", 0.3333, 0.0, 0.1261], ["C", 0.1667, 0.1667, 0.1261], ["C", 0.3333, 0.5, 0.1261], ["C", 0.5, 0.8333, 0.1261], ["C", 0.5, 0.3333, 0.1261], ["C", 0.6667, 0.6667, 0.1261], ["C", 0.8333, 0.0, 0.1261], ["C", 0.6667, 0.1667, 0.1261], ["C", 0.8333, 0.5, 0.1261], ["C", 0.0, 0.8333, 0.1261], ["C", 0.0, 0.3333, 0.1261], ["Si", 0.1667, 0.6667, 0.1681], ["Si", 0.3333, 0.0, 0.1681], ["Si", 0.1667, 0.1667, 0.1681], ["Si", 0.3333, 0.5, 0.1681], ["Si", 0.5, 0.8333, 0.1681], ["Si", 0.5, 0.3333, 0.1681], ["Si", 0.6667, 0.6667, 0.1681], ["Si", 0.8333, 0.0, 0.1681], ["Si", 0.6667, 0.1667, 0.1681], ["Si", 0.8333, 0.5, 0.1681], ["Si", 0.0, 0.8333, 0.1681], ["Si", 0.0, 0.3333, 0.1681], ["C", 1.0, 0.5, 0.1819], ["C", 0.1667, 0.8333, 0.1819], ["C", 0.0, 0.0, 0.1819], ["C", 0.1667, 0.3333, 0.1819], ["C", 0.3333, 0.6667, 0.1819], ["C", 0.3333, 0.1667, 0.1819], ["C", 0.5, 0.5, 0.1819], ["C", 0.6667, 0.8333, 0.1819], ["C", 0.5, 1.0, 0.1819], ["C", 0.6667, 0.3333, 0.1819], ["C", 0.8333, 0.6667, 0.1819], ["C", 0.8333, 0.1667, 0.1819], ["Si", 1.0, 0.5, 0.2241], ["Si", 0.1667, 0.8333, 0.2241], ["Si", 0.0, 0.0, 0.2241], ["Si", 0.1667, 0.3333, 0.2241], ["Si", 0.3333, 0.6667, 0.2241], ["Si", 0.3333, 0.1667, 0.2241], ["Si", 0.5, 0.5, 0.2241], ["Si", 0.6667, 0.8333, 0.2241], ["Si", 0.5, 1.0, 0.2241], ["Si", 0.6667, 0.3333, 0.2241], ["Si", 0.8333, 0.6667, 0.2241], ["Si", 0.8333, 0.1667, 0.2241], ["C", 0.1667, 0.6667, 0.2381], ["C", 0.3333, 0.0, 0.2381], ["C", 0.1667, 0.1667, 0.2381], ["C", 0.3333, 0.5, 0.2381], ["C", 0.5, 0.8333, 0.2381], ["C", 0.5, 0.3333, 0.2381], ["C", 0.6667, 0.6667, 0.2381], ["C", 0.8333, 0.0, 0.2381], ["C", 0.6667, 0.1667, 0.2381], ["C", 0.8333, 0.5, 0.2381], ["C", 0.0, 0.8333, 0.2381], ["C", 0.0, 0.3333, 0.2381], ["H", 0.1667, 0.6667, 0.2619], ["H", 0.3333, 0.0, 0.2619], ["H", 0.1667, 0.1667, 0.2619], ["H", 0.3333, 0.5, 0.2619], ["H", 0.5, 0.8333, 0.2619], ["H", 0.5, 0.3333, 0.2619], ["H", 0.6667, 0.6667, 0.2619], ["H", 0.8333, 0.0, 0.2619], ["H", 0.6667, 0.1667, 0.2619], ["H", 0.8333, 0.5, 0.2619], ["H", 0.0, 0.8333, 0.2619], ["H", 0.0, 0.3333, 0.2619], ["Mg", 0.2948, 0.2233, 0.7162], ["O", 0.9927, 0.454, 0.7269], ["O", 0.4641, 0.2419, 0.9106], ["O", 0.6197, 0.7348, 0.8163], ["Al", 0.1016, 0.6558, 0.7316], ["O", 0.4952, 0.6996, 0.7586], ["Al", 0.3149, 0.3535, 0.7699], ["O", 0.7202, 0.3688, 0.7603], ["O", 0.8594, 0.2529, 0.8575], ["O", 0.5262, 0.5221, 0.9611], ["Al", 0.8562, 0.152, 0.7922], ["Mg", 0.914, 0.0792, 0.7233], ["Mg", 0.9711, 0.6902, 0.6733], ["O", 0.7819, 0.9592, 0.6921], ["Mg", 0.695, 0.9221, 0.9074], ["O", 0.0102, 0.5121, 0.9646], ["O", 0.349, 0.6514, 0.6468], ["O", 0.669, 0.8306, 0.9641], ["Mg", 0.2585, 0.0166, 0.8946], ["Al", 0.5184, 0.0657, 0.7141], ["O", 0.2177, 0.629, 0.9136], ["O", 0.1893, 0.2192, 0.9058], ["O", 0.9948, 0.0166, 0.6436], ["O", 0.1393, 0.0925, 0.6902], ["O", 0.8973, 0.0993, 0.9117], ["O", 0.3588, 0.966, 0.921], ["Mg", 0.8354, 0.5599, 0.7807], ["O", 0.5134, 0.4482, 0.7823], ["Al", 0.6793, 0.6897, 0.9466], ["O", 0.1819, 0.8527, 0.8596], ["Al", 0.3071, 0.6701, 0.7834], ["O", 0.1824, 0.3684, 0.9607], ["Al", 0.058, 0.1673, 0.6673], ["O", 0.8606, 0.749, 0.7032], ["O", 0.3904, 0.4871, 0.8974], ["Al", 0.4498, 0.2032, 0.8389], ["O", 0.2695, 0.6981, 0.7469], ["O", 0.7676, 0.6973, 0.7697], ["O", 0.2969, 0.4974, 0.7926], ["O", 0.7569, 0.4292, 0.883], ["O", 0.6715, 0.151, 0.9132], ["Al", 0.1598, 0.3607, 0.8145], ["O", 0.6322, 0.2884, 0.9623], ["O", 0.4914, 0.8905, 0.7014], ["O", 0.8838, 0.01, 0.806], ["O", 0.9791, 0.3822, 0.9144], ["O", 0.1387, 0.7358, 0.6971], ["Al", 0.4081, 0.5388, 0.6739], ["O", 0.4172, 0.3823, 0.6906], ["Al", 0.9224, 0.4124, 0.8338], ["Al", 0.1497, 0.5103, 0.9447], ["Al", 0.6552, 0.9727, 0.6677], ["O", 0.5045, 0.9777, 0.6471], ["O", 0.8427, 0.1749, 0.9659], ["Al", 0.0458, 0.0336, 0.7855], ["O", 0.9821, 0.9752, 0.7493], ["O", 0.9715, 0.5006, 0.6499], ["Al", 0.7029, 0.5006, 0.8516], ["O", 0.4381, 0.8502, 0.8036], ["Al", 0.7973, 0.8599, 0.8345], ["O", 0.67, 0.9291, 0.8556], ["Al", 0.3696, 0.6408, 0.8945], ["Al", 0.5121, 0.7967, 0.8336], ["Al", 0.1911, 0.7017, 0.8457], ["Al", 0.4424, 0.7148, 0.7218], ["Al", 0.8941, 0.7879, 0.8878], ["O", 0.9519, 0.6703, 0.9086], ["O", 0.6868, 0.1033, 0.8085], ["Al", 0.6159, 0.2539, 0.8931], ["O", 0.3408, 0.1737, 0.9625], ["Al", 0.9481, 0.5141, 0.8957], ["O", 0.5231, 0.0785, 0.753], ["Al", 0.3192, 0.3273, 0.874], ["Al", 0.0429, 0.0796, 0.9267], ["Al", 0.1232, 0.9608, 0.8417], ["Al", 0.5158, 0.0304, 0.7894], ["Al", 0.8392, 0.216, 0.9301], ["O", 0.7508, 0.7681, 0.9116], ["O", 0.2885, 0.5627, 0.7003], ["O", 0.2761, 0.1331, 0.8557], ["O", 0.3605, 0.7034, 0.8573], ["Mg", 0.85, 0.3127, 0.6722], ["O", 0.7967, 0.466, 0.8222], ["O", 0.6452, 0.3326, 0.6474], ["O", 0.153, 0.822, 0.9641], ["O", 0.495, 0.4917, 0.643], ["Mg", 0.3091, 0.7823, 0.6727], ["O", 0.5572, 0.1469, 0.8592], ["Al", 0.4732, 0.1317, 0.9435], ["O", 0.4889, 0.9855, 0.965], ["O", 0.1652, 0.2211, 0.794], ["Mg", 0.3674, 0.3499, 0.9354], ["O", 0.0029, 0.2565, 0.6937], ["O", 0.8196, 0.6907, 0.6476], ["O", 0.7802, 0.6881, 0.8551], ["O", 0.186, 0.3455, 0.8524], ["O", 0.9895, 0.6909, 0.7532], ["O", 0.8024, 0.1434, 0.6468], ["O", 0.9594, 0.9372, 0.8589], ["O", 0.3407, 0.1729, 0.6438], ["Al", 0.9011, 0.7854, 0.7413], ["Mg", 0.0246, 0.2639, 0.8819], ["Al", 0.1307, 0.4092, 0.7153], ["O", 0.3642, 0.2266, 0.7543], ["Al", 0.532, 0.2884, 0.7702], ["O", 0.982, 0.3303, 0.8066], ["O", 0.0989, 0.9308, 0.8049], ["O", 0.5585, 0.6804, 0.6943], ["O", 0.4756, 0.1668, 0.8029], ["O", 0.5075, 0.3811, 0.8519], ["Al", 0.009, 0.7851, 0.9411], ["Al", 0.694, 0.1066, 0.8482], ["Al", 0.2406, 0.0285, 0.6709], ["O", 0.0366, 0.5422, 0.8608], ["O", 0.1774, 0.8659, 0.6478], ["O", 0.165, 0.6404, 0.8093], ["O", 0.7041, 0.2112, 0.7052], ["O", 0.8396, 0.6915, 0.9628], ["O", 0.3171, 0.6724, 0.9644], ["O", 0.009, 0.0103, 0.9629], ["Al", 0.3772, 0.8274, 0.9381], ["O", 0.494, 0.7959, 0.9141], ["O", 0.2075, 0.3367, 0.7383], ["Al", 0.7434, 0.7791, 0.6792], ["O", 0.6657, 0.8343, 0.6452], ["Al", 0.8099, 0.3013, 0.7377], ["O", 0.0505, 0.9259, 0.9128], ["Al", 0.5919, 0.6415, 0.7804], ["Al", 0.4892, 0.3337, 0.6613], ["O", 0.172, 0.3245, 0.6458], ["O", 0.3875, 0.0918, 0.6958], ["O", 0.8519, 0.174, 0.7541]]}, "structure_after_r2scan": {"lattice_angstrom": [[9.228, 5.328, 0.0], [-9.228, 5.328, 0.0], [0.0, 0.0, 44.951]], "sites_fractional": [["Si", 0.9936, 0.4988, 0.6133], ["Si", 0.1673, 0.8381, 0.6103], ["Si", 0.9969, 0.0007, 0.608], ["Si", 0.1669, 0.3307, 0.6097], ["Si", 0.3356, 0.6612, 0.6108], ["Si", 0.3323, 0.1652, 0.6068], ["Si", 0.4982, 0.4995, 0.6065], ["Si", 0.6649, 0.8304, 0.6084], ["Si", 0.5011, 0.9947, 0.6107], ["Si", 0.6641, 0.3328, 0.6103], ["Si", 0.8283, 0.6695, 0.6112], ["Si", 0.8269, 0.1603, 0.6099], ["C", 0.1657, 0.6661, 0.599], ["C", 0.3351, 0.9985, 0.5959], ["C", 0.166, 0.1654, 0.5944], ["C", 0.3303, 0.497, 0.5948], ["C", 0.4979, 0.8296, 0.5954], ["C", 0.4994, 0.3323, 0.5946], ["C", 0.6651, 0.666, 0.5948], ["C", 0.8298, 0.9982, 0.5946], ["C", 0.6638, 0.1656, 0.5964], ["C", 0.8307, 0.5014, 0.5972], ["C", 0.9987, 0.8326, 0.5963], ["C", 0.9969, 0.3319, 0.598], ["Si", 0.1662, 0.6663, 0.555], ["Si", 0.3339, 0.9992, 0.5536], ["Si", 0.1665, 0.1667, 0.5531], ["Si", 0.3324, 0.4996, 0.5533], ["Si", 0.4995, 0.8326, 0.5537], ["Si", 0.5003, 0.3331, 0.553], ["Si", 0.667, 0.6669, 0.5532], ["Si", 0.8324, 0.9999, 0.5533], ["Si", 0.666, 0.1664, 0.5541], ["Si", 0.833, 0.5004, 0.5546], ["Si", 0.9997, 0.8326, 0.554], ["Si", 0.999, 0.3332, 0.5547], ["C", 0.1667, 0.5, 0.5397], ["C", 0.3333, 0.8333, 0.5397], ["C", 0.1667, 1.0, 0.5397], ["C", 0.3333, 0.3333, 0.5397], ["C", 0.5, 0.6667, 0.5397], ["C", 0.5, 0.1667, 0.5397], ["C", 0.6667, 0.5, 0.5397], ["C", 0.8333, 0.8333, 0.5397], ["C", 0.6667, 1.0, 0.5397], ["C", 0.8333, 0.3333, 0.5397], ["C", 0.0, 0.6667, 0.5397], ["C", 0.0, 0.1667, 0.5397], ["Si", 0.1667, 0.5, 0.4976], ["Si", 0.3333, 0.8333, 0.4976], ["Si", 0.1667, 1.0, 0.4976], ["Si", 0.3333, 0.3333, 0.4976], ["Si", 0.5, 0.6667, 0.4976], ["Si", 0.5, 0.1667, 0.4976], ["Si", 0.6667, 0.5, 0.4976], ["Si", 0.8333, 0.8333, 0.4976], ["Si", 0.6667, 1.0, 0.4976], ["Si", 0.8333, 0.3333, 0.4976], ["Si", 0.0, 0.6667, 0.4976], ["Si", 0.0, 0.1667, 0.4976], ["C", 0.1667, 0.6667, 0.4836], ["C", 0.3333, 0.0, 0.4836], ["C", 0.1667, 0.1667, 0.4836], ["C", 0.3333, 0.5, 0.4836], ["C", 0.5, 0.8333, 0.4836], ["C", 0.5, 0.3333, 0.4836], ["C", 0.6667, 0.6667, 0.4836], ["C", 0.8333, 0.0, 0.4836], ["C", 0.6667, 0.1667, 0.4836], ["C", 0.8333, 0.5, 0.4836], ["C", 0.0, 0.8333, 0.4836], ["C", 0.0, 0.3333, 0.4836], ["Si", 0.1667, 0.6667, 0.4416], ["Si", 0.3333, 0.0, 0.4416], ["Si", 0.1667, 0.1667, 0.4416], ["Si", 0.3333, 0.5, 0.4416], ["Si", 0.5, 0.8333, 0.4416], ["Si", 0.5, 0.3333, 0.4416], ["Si", 0.6667, 0.6667, 0.4416], ["Si", 0.8333, 0.0, 0.4416], ["Si", 0.6667, 0.1667, 0.4416], ["Si", 0.8333, 0.5, 0.4416], ["Si", 0.0, 0.8333, 0.4416], ["Si", 0.0, 0.3333, 0.4416], ["C", 1.0, 0.5, 0.4277], ["C", 0.1667, 0.8333, 0.4277], ["C", 0.0, 0.0, 0.4277], ["C", 0.1667, 0.3333, 0.4277], ["C", 0.3333, 0.6667, 0.4277], ["C", 0.3333, 0.1667, 0.4277], ["C", 0.5, 0.5, 0.4277], ["C", 0.6667, 0.8333, 0.4277], ["C", 0.5, 1.0, 0.4277], ["C", 0.6667, 0.3333, 0.4277], ["C", 0.8333, 0.6667, 0.4277], ["C", 0.8333, 0.1667, 0.4277], ["Si", 1.0, 0.5, 0.3856], ["Si", 0.1667, 0.8333, 0.3856], ["Si", 0.0, 0.0, 0.3856], ["Si", 0.1667, 0.3333, 0.3856], ["Si", 0.3333, 0.6667, 0.3856], ["Si", 0.3333, 0.1667, 0.3856], ["Si", 0.5, 0.5, 0.3856], ["Si", 0.6667, 0.8333, 0.3856], ["Si", 0.5, 1.0, 0.3856], ["Si", 0.6667, 0.3333, 0.3856], ["Si", 0.8333, 0.6667, 0.3856], ["Si", 0.8333, 0.1667, 0.3856], ["C", 0.1667, 0.6667, 0.3716], ["C", 0.3333, 0.0, 0.3716], ["C", 0.1667, 0.1667, 0.3716], ["C", 0.3333, 0.5, 0.3716], ["C", 0.5, 0.8333, 0.3716], ["C", 0.5, 0.3333, 0.3716], ["C", 0.6667, 0.6667, 0.3716], ["C", 0.8333, 0.0, 0.3716], ["C", 0.6667, 0.1667, 0.3716], ["C", 0.8333, 0.5, 0.3716], ["C", 0.0, 0.8333, 0.3716], ["C", 0.0, 0.3333, 0.3716], ["H", 0.1667, 0.6667, 0.3478], ["H", 0.3333, 0.0, 0.3478], ["H", 0.1667, 0.1667, 0.3478], ["H", 0.3333, 0.5, 0.3478], ["H", 0.5, 0.8333, 0.3478], ["H", 0.5, 0.3333, 0.3478], ["H", 0.6667, 0.6667, 0.3478], ["H", 0.8333, 0.0, 0.3478], ["H", 0.6667, 0.1667, 0.3478], ["H", 0.8333, 0.5, 0.3478], ["H", 0.0, 0.8333, 0.3478], ["H", 0.0, 0.3333, 0.3478], ["Si", 0.0009, 0.5019, 0.0003], ["Si", 0.1657, 0.8323, 0.0006], ["Si", 0.0021, 0.0045, 0.9994], ["Si", 0.1698, 0.3396, 0.9985], ["Si", 0.333, 0.6695, 0.001], ["Si", 0.3337, 0.1675, 0.9993], ["Si", 0.5056, 0.5034, 0.9991], ["Si", 0.6694, 0.8362, 0.0002], ["Si", 0.5019, 0.9981, 0.0018], ["Si", 0.6607, 0.324, 0.9977], ["Si", 0.8364, 0.6694, 0.0008], ["Si", 0.8355, 0.1685, 0.0013], ["C", 0.1668, 0.6678, 0.0151], ["C", 0.3335, 0.0006, 0.0137], ["C", 0.1687, 0.1713, 0.0127], ["C", 0.3375, 0.5031, 0.0129], ["C", 0.5014, 0.8324, 0.0145], ["C", 0.5004, 0.3346, 0.0131], ["C", 0.6694, 0.6682, 0.0139], ["C", 0.8353, 0.0012, 0.0142], ["C", 0.6675, 0.1657, 0.0147], ["C", 0.8303, 0.4976, 0.0121], ["C", 0.0011, 0.8363, 0.014], ["C", 0.0034, 0.3364, 0.014], ["Si", 0.1666, 0.6668, 0.0564], ["Si", 0.333, 0.0002, 0.0559], ["Si", 0.167, 0.168, 0.0554], ["Si", 0.334, 0.5001, 0.0556], ["Si", 0.5003, 0.833, 0.0563], ["Si", 0.5001, 0.3337, 0.0554], ["Si", 0.6669, 0.6666, 0.056], ["Si", 0.8336, 0.9999, 0.056], ["Si", 0.6667, 0.1667, 0.0561], ["Si", 0.8321, 0.4988, 0.0553], ["Si", 0.0001, 0.8339, 0.056], ["Si", 0.0012, 0.334, 0.0559], ["C", 0.1667, 0.5, 0.0699], ["C", 0.3333, 0.8333, 0.0699], ["C", 0.1667, 1.0, 0.0699], ["C", 0.3333, 0.3333, 0.0699], ["C", 0.5, 0.6667, 0.0699], ["C", 0.5, 0.1667, 0.0699], ["C", 0.6667, 0.5, 0.0699], ["C", 0.8333, 0.8333, 0.0699], ["C", 0.6667, 1.0, 0.0699], ["C", 0.8333, 0.3333, 0.0699], ["C", 0.0, 0.6667, 0.0699], ["C", 0.0, 0.1667, 0.0699], ["Si", 0.1667, 0.5, 0.112], ["Si", 0.3333, 0.8333, 0.112], ["Si", 0.1667, 1.0, 0.112], ["Si", 0.3333, 0.3333, 0.112], ["Si", 0.5, 0.6667, 0.112], ["Si", 0.5, 0.1667, 0.112], ["Si", 0.6667, 0.5, 0.112], ["Si", 0.8333, 0.8333, 0.112], ["Si", 0.6667, 1.0, 0.112], ["Si", 0.8333, 0.3333, 0.112], ["Si", 0.0, 0.6667, 0.112], ["Si", 0.0, 0.1667, 0.112], ["C", 0.1667, 0.6667, 0.1261], ["C", 0.3333, 0.0, 0.1261], ["C", 0.1667, 0.1667, 0.1261], ["C", 0.3333, 0.5, 0.1261], ["C", 0.5, 0.8333, 0.1261], ["C", 0.5, 0.3333, 0.1261], ["C", 0.6667, 0.6667, 0.1261], ["C", 0.8333, 0.0, 0.1261], ["C", 0.6667, 0.1667, 0.1261], ["C", 0.8333, 0.5, 0.1261], ["C", 0.0, 0.8333, 0.1261], ["C", 0.0, 0.3333, 0.1261], ["Si", 0.1667, 0.6667, 0.1681], ["Si", 0.3333, 0.0, 0.1681], ["Si", 0.1667, 0.1667, 0.1681], ["Si", 0.3333, 0.5, 0.1681], ["Si", 0.5, 0.8333, 0.1681], ["Si", 0.5, 0.3333, 0.1681], ["Si", 0.6667, 0.6667, 0.1681], ["Si", 0.8333, 0.0, 0.1681], ["Si", 0.6667, 0.1667, 0.1681], ["Si", 0.8333, 0.5, 0.1681], ["Si", 0.0, 0.8333, 0.1681], ["Si", 0.0, 0.3333, 0.1681], ["C", 1.0, 0.5, 0.1819], ["C", 0.1667, 0.8333, 0.1819], ["C", 0.0, 0.0, 0.1819], ["C", 0.1667, 0.3333, 0.1819], ["C", 0.3333, 0.6667, 0.1819], ["C", 0.3333, 0.1667, 0.1819], ["C", 0.5, 0.5, 0.1819], ["C", 0.6667, 0.8333, 0.1819], ["C", 0.5, 1.0, 0.1819], ["C", 0.6667, 0.3333, 0.1819], ["C", 0.8333, 0.6667, 0.1819], ["C", 0.8333, 0.1667, 0.1819], ["Si", 1.0, 0.5, 0.2241], ["Si", 0.1667, 0.8333, 0.2241], ["Si", 0.0, 0.0, 0.2241], ["Si", 0.1667, 0.3333, 0.2241], ["Si", 0.3333, 0.6667, 0.2241], ["Si", 0.3333, 0.1667, 0.2241], ["Si", 0.5, 0.5, 0.2241], ["Si", 0.6667, 0.8333, 0.2241], ["Si", 0.5, 1.0, 0.2241], ["Si", 0.6667, 0.3333, 0.2241], ["Si", 0.8333, 0.6667, 0.2241], ["Si", 0.8333, 0.1667, 0.2241], ["C", 0.1667, 0.6667, 0.2381], ["C", 0.3333, 0.0, 0.2381], ["C", 0.1667, 0.1667, 0.2381], ["C", 0.3333, 0.5, 0.2381], ["C", 0.5, 0.8333, 0.2381], ["C", 0.5, 0.3333, 0.2381], ["C", 0.6667, 0.6667, 0.2381], ["C", 0.8333, 0.0, 0.2381], ["C", 0.6667, 0.1667, 0.2381], ["C", 0.8333, 0.5, 0.2381], ["C", 0.0, 0.8333, 0.2381], ["C", 0.0, 0.3333, 0.2381], ["H", 0.1667, 0.6667, 0.2619], ["H", 0.3333, 0.0, 0.2619], ["H", 0.1667, 0.1667, 0.2619], ["H", 0.3333, 0.5, 0.2619], ["H", 0.5, 0.8333, 0.2619], ["H", 0.5, 0.3333, 0.2619], ["H", 0.6667, 0.6667, 0.2619], ["H", 0.8333, 0.0, 0.2619], ["H", 0.6667, 0.1667, 0.2619], ["H", 0.8333, 0.5, 0.2619], ["H", 0.0, 0.8333, 0.2619], ["H", 0.0, 0.3333, 0.2619], ["Mg", 0.3012, 0.2135, 0.7163], ["O", 0.0004, 0.4439, 0.728], ["O", 0.472, 0.2375, 0.9107], ["O", 0.6257, 0.723, 0.8161], ["Al", 0.1092, 0.6465, 0.7313], ["O", 0.5019, 0.6876, 0.7583], ["Al", 0.3219, 0.3413, 0.77], ["O", 0.7281, 0.3586, 0.7608], ["O", 0.8646, 0.2389, 0.8576], ["O", 0.5267, 0.5186, 0.9613], ["Al", 0.8612, 0.139, 0.7923], ["Mg", 0.9213, 0.0687, 0.723], ["Mg", 0.9751, 0.6844, 0.6729], ["O", 0.7858, 0.9527, 0.692], ["Mg", 0.6972, 0.9116, 0.9063], ["O", 0.0127, 0.5101, 0.9642], ["O", 0.3501, 0.6481, 0.647], ["O", 0.669, 0.8256, 0.964], ["Mg", 0.2541, 0.9911, 0.894], ["Al", 0.5225, 0.0572, 0.7144], ["O", 0.2156, 0.6083, 0.9122], ["O", 0.1917, 0.2086, 0.9061], ["O", 0.9964, 0.014, 0.6435], ["O", 0.1433, 0.0865, 0.6902], ["O", 0.9001, 0.0865, 0.9115], ["O", 0.3651, 0.9599, 0.9211], ["Mg", 0.8469, 0.5511, 0.7808], ["O", 0.5194, 0.4365, 0.7828], ["Al", 0.6796, 0.6845, 0.9467], ["O", 0.1864, 0.8374, 0.8594], ["Al", 0.314, 0.6581, 0.7831], ["O", 0.184, 0.3652, 0.9611], ["Al", 0.0643, 0.1635, 0.6671], ["O", 0.8624, 0.7403, 0.7033], ["O", 0.3962, 0.4753, 0.8974], ["Al", 0.4532, 0.1888, 0.8392], ["O", 0.2776, 0.69, 0.7466], ["O", 0.7741, 0.6851, 0.7698], ["O", 0.3025, 0.4851, 0.7925], ["O", 0.7627, 0.416, 0.8825], ["O", 0.6744, 0.138, 0.9131], ["Al", 0.1658, 0.3486, 0.8145], ["O", 0.6319, 0.2852, 0.9625], ["O", 0.4963, 0.8833, 0.7016], ["O", 0.8892, 0.9969, 0.8059], ["O", 0.9797, 0.3688, 0.9145], ["O", 0.143, 0.7256, 0.6967], ["Al", 0.4103, 0.5329, 0.6739], ["O", 0.4191, 0.3746, 0.6904], ["Al", 0.9256, 0.3975, 0.8339], ["Al", 0.1509, 0.5035, 0.9448], ["Al", 0.6608, 0.9695, 0.6674], ["O", 0.5078, 0.9746, 0.6472], ["O", 0.8431, 0.17, 0.9659], ["Al", 0.0519, 0.0214, 0.7855], ["O", 0.9878, 0.9638, 0.7493], ["O", 0.9718, 0.4959, 0.6497], ["Al", 0.7068, 0.487, 0.8514], ["O", 0.445, 0.8382, 0.8037], ["Al", 0.8026, 0.8464, 0.8343], ["O", 0.6748, 0.9164, 0.8556], ["Al", 0.3722, 0.6275, 0.8947], ["Al", 0.5175, 0.7831, 0.8336], ["Al", 0.1963, 0.6868, 0.8453], ["Al", 0.4459, 0.7056, 0.7219], ["Al", 0.8939, 0.7736, 0.8878], ["O", 0.9538, 0.6569, 0.9083], ["O", 0.6925, 0.0918, 0.8087], ["Al", 0.6203, 0.2426, 0.8931], ["O", 0.3413, 0.1691, 0.9626], ["Al", 0.9546, 0.5025, 0.8954], ["O", 0.5295, 0.0674, 0.7532], ["Al", 0.3245, 0.3136, 0.8745], ["Al", 0.0459, 0.0678, 0.9268], ["Al", 0.1279, 0.9465, 0.8415], ["Al", 0.5217, 0.0183, 0.7895], ["Al", 0.8419, 0.2027, 0.9297], ["O", 0.7506, 0.7564, 0.9114], ["O", 0.292, 0.5509, 0.7008], ["O", 0.28, 0.1177, 0.8564], ["O", 0.3659, 0.6899, 0.8572], ["Mg", 0.8556, 0.309, 0.6724], ["O", 0.803, 0.4551, 0.8222], ["O", 0.6474, 0.3307, 0.6472], ["O", 0.1527, 0.8186, 0.9643], ["O", 0.4966, 0.4888, 0.6429], ["Mg", 0.3165, 0.783, 0.6724], ["O", 0.5613, 0.1334, 0.8594], ["Al", 0.4744, 0.1288, 0.9438], ["O", 0.4943, 0.9853, 0.9653], ["O", 0.1725, 0.2087, 0.7942], ["Mg", 0.3719, 0.3448, 0.9354], ["O", 0.0076, 0.2486, 0.694], ["O", 0.8221, 0.6871, 0.6476], ["O", 0.781, 0.674, 0.8553], ["O", 0.1923, 0.3311, 0.8524], ["O", 0.997, 0.6821, 0.7525], ["O", 0.8052, 0.1405, 0.6467], ["O", 0.9639, 0.922, 0.8588], ["O", 0.3435, 0.1697, 0.6439], ["Al", 0.9061, 0.7743, 0.7413], ["Mg", 0.0312, 0.2524, 0.8822], ["Al", 0.1363, 0.3978, 0.7161], ["O", 0.3745, 0.2177, 0.754], ["Al", 0.5403, 0.2783, 0.7708], ["O", 0.9874, 0.3169, 0.8068], ["O", 0.1032, 0.9173, 0.8047], ["O", 0.5617, 0.6734, 0.694], ["O", 0.4811, 0.1543, 0.8031], ["O", 0.5117, 0.3664, 0.8522], ["Al", 0.0079, 0.7691, 0.941], ["Al", 0.6985, 0.094, 0.8483], ["Al", 0.2452, 0.0243, 0.6707], ["O", 0.0414, 0.5285, 0.8604], ["O", 0.1791, 0.8626, 0.6478], ["O", 0.1715, 0.6281, 0.8088], ["O", 0.7086, 0.2036, 0.7055], ["O", 0.8395, 0.6858, 0.9629], ["O", 0.3189, 0.6718, 0.9641], ["O", 0.0105, 0.0081, 0.9632], ["Al", 0.3929, 0.8293, 0.9388], ["O", 0.4962, 0.785, 0.9142], ["O", 0.2119, 0.323, 0.7387], ["Al", 0.7464, 0.7728, 0.679], ["O", 0.6675, 0.8306, 0.645], ["Al", 0.8165, 0.2904, 0.7381], ["O", 0.0494, 0.9116, 0.9132], ["Al", 0.5983, 0.6294, 0.7803], ["Al", 0.4924, 0.3319, 0.6607], ["O", 0.1754, 0.3216, 0.6458], ["O", 0.3882, 0.0789, 0.6962], ["O", 0.8579, 0.1624, 0.7542]]}, "definitions": "The barrier for holes is the channel's valence edge less the insulator's, and that for electrons is the insulator's conduction edge less the channel's. By our own rule, the glass's valence edge passes over one filled level for every 20 anions, which in oxides usually puts it 0.2 to 0.7 eV under the highest, and with nitrogen can put it further. Its conduction edge passes over up to as many empty levels that are spread over fewer than ten atoms.", "run_times": ["r²SCAN and HSE06 on the channel's crystal (8 atoms): 8 s on 16 vCPUs (Intel Xeon).", "melt, quench and vibrations of the glass with PET-MAD, 6 runs (120 atoms): 1,024 to 1,135 s each on 4 vCPUs (Intel Xeon).", "r²SCAN relaxation of the glass in the DFT code, 6 runs (120 atoms): 125 to 513 s each on 16 vCPUs (AMD EPYC, Intel Xeon).", "levels of the glass in the DFT code, once with HSE06 and twice with dielectric-dependent PBE0, 6 runs (120 atoms): 179 to 343 s each on 16 vCPUs (AMD EPYC, Intel Xeon).", "melt and quench of the insulator on the channel with PET-MAD, 10 runs (300 atoms): 950 to 1,777 s each on 16 vCPUs (AMD EPYC, Intel Xeon).", "r²SCAN relaxation of the stack in the DFT code, 10 runs (396 atoms): 153 to 339 s each on 16 vCPUs (Intel Xeon)."]}